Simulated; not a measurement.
{"material": "Si₀.₀₃₁₂₅Ge₀.₉₆₈₇₅/ZnSe₀.₈₁₂₅Te₀.₁₈₇₅ on Ge(110)", "family": "junctions between semiconductors of different families", "design": {"substrate": "Ge", "face": "110", "first": "Si0.03125Ge0.96875", "second": "ZnSe0.8125Te0.1875"}, "junction": "Si₀.₀₃₁₂₅Ge₀.₉₆₈₇₅/ZnSe₀.₈₁₂₅Te₀.₁₈₇₅ on Ge(110)", "substrate": "Ge", "face": "110", "method": "VASP. Each layer is strained to the substrate's lattice and relaxed in r²SCAN+rVV10. Its band edges are HSE06's, plus the shift that spin–orbit coupling gives the valence edge in r²SCAN. A superlattice of the two, relaxed in r²SCAN, lines them up. An alloy's conduction edge is the centre of its lowest unfolded valley. Its valence edge comes from the centre of its cell's three top levels, split again by the standard three-band formula, with its parents' calculated splitting under this strain and the cell's own strength of spin–orbit coupling.", "check_against_measurements": {"summary": "Against 14 measured junctions between families, the barrier for holes missed by 0.38 eV on average and by up to 0.75. Ten have germanium or its tin alloy as one side, six of them from one laboratory, and all ten steps came out too large in size. Only two join a III–V to a II–VI, and both came out about 0.2 eV too small. The other two, with silicon and copper chloride, came out 0.6 eV too small, and silicon-rich layers were left out of these rules after that was seen. Ten were measured on (001), where the offset depends on the interface's make-up, and all were calculated on (110). Barriers for electrons missed by 0.34 on average, their changes were no better than predicting none, and the gaps weren't scored.", "properties": {"barrier for holes": {"bar": "missed, with values 0.38 eV off on average against a bar of 0.34, though its error in a change is 0.17 where predicting no change has 0.49", "least_change_taken_as_resolved": "0.65 eV"}}, "failed": {"barrier for electrons": "an error in a change of 0.34 eV, against a bar of 0.17 and 0.33 for predicting no change"}}, "limits": "The atoms are at rest and the interfaces abrupt. Each layer is taken as coherent and uniform, whether or not it could be grown so. This method's gaps are mostly too small, by up to about 0.3 eV in cubic III–V compounds, 0.5 in cubic II–VI ones and 0.9 in ZnO, so it can close a narrow gap that is really open. Real interfaces between families mix and dope each other, which is left out. Against the centre of the top levels in cells of 256 atoms, in r²SCAN without spin–orbit coupling, an alloy's valence edge was mostly within 0.04 eV, but up to 0.12 too low in alloys of very unlike anions, whose highest, partly localised level lay up to 0.18 above it. The small cell also mixes the valleys, so the conduction edge can lie 0.3 eV above the cell's lowest level, and is then uncertain by about 0.1.", "definition": "A barrier is the step in energy that a carrier meets in passing from the first layer into the second, as the mean of the superlattice's two interfaces. For electrons it is the second layer's conduction edge less the first's, and for holes the first layer's valence edge less the second's.", "barriers_eV": {"HSE06": {"electrons": 0.136, "holes": 1.218}, "HSE06 with spin–orbit coupling": {"electrons": 0.136, "holes": 1.16}}, "alignment_as_calculated": "of type I, with both carriers in the first layer, though its smaller barrier is near enough to zero for the method's error to change the type", "first_layer": {"material": "Si0.03125Ge0.96875", "cell": "one special quasirandom structure of 32 atoms", "unstrained_a_by_Vegards_law_A": 5.643, "mean_strain_in_plane_percent": 0.12, "strain_along_growth_axis_percent": -0.03, "mean_tensile_stress_in_plane_GPa": 0.3, "mean_bond_lengths_A": {"Ge–Ge": 2.448, "Si–Ge": 2.41}, "band_gap_eV": {"HSE06": 0.812, "HSE06 with spin–orbit coupling": 0.724}, "HSE06_valleys_above_conduction_edge_eV": {"L": [0.0, 0.0, 0.02, 0.02], "Γ": [0.15], "Δ": [0.22, 0.22, 0.22], "X": [0.4, 0.4, 0.39]}, "splitting_of_top_two_valence_bands_from_its_parents_under_this_strain_eV": 0.01, "small_cells_own_highest_level_above_the_valence_edge_eV": -0.0, "structure_before_relaxing": {"cell_A": [[7.99, 0.0, 0.0], [0.0, 11.3, 0.0], [0.0, 0.0, 7.974]], "symbols": ["Si", "Ge", "Ge", "Ge", "Ge", "Ge", "Ge", "Ge", "Ge", "Ge", "Ge", "Ge", "Ge", "Ge", "Ge", "Ge", "Ge", "Ge", "Ge", "Ge", "Ge", "Ge", "Ge", "Ge", "Ge", "Ge", "Ge", "Ge", "Ge", "Ge", "Ge", "Ge"], "positions_A": [[0.0, 0.0, 0.997], [0.0, 1.412, 2.99], [1.998, 2.825, 2.99], [1.998, 4.238, 0.997], [0.0, 0.0, 4.984], [0.0, 1.412, 6.978], [1.998, 2.825, 6.978], [1.998, 4.238, 4.984], [0.0, 5.65, 0.997], [0.0, 7.062, 2.99], [1.998, 8.475, 2.99], [1.998, 9.888, 0.997], [0.0, 5.65, 4.984], [0.0, 7.062, 6.978], [1.998, 8.475, 6.978], [1.998, 9.888, 4.984], [3.995, 0.0, 0.997], [3.995, 1.412, 2.99], [5.993, 2.825, 2.99], [5.993, 4.238, 0.997], [3.995, 0.0, 4.984], [3.995, 1.412, 6.978], [5.993, 2.825, 6.978], [5.993, 4.238, 4.984], [3.995, 5.65, 0.997], [3.995, 7.062, 2.99], [5.993, 8.475, 2.99], [5.993, 9.888, 0.997], [3.995, 5.65, 4.984], [3.995, 7.062, 6.978], [5.993, 8.475, 6.978], [5.993, 9.888, 4.984]]}, "structure_after_relaxing": {"cell_A": [[7.99, 0.0, 0.0], [0.0, 11.3, 0.0], [0.0, 0.0, 7.978]], "symbols": ["Si", "Ge", "Ge", "Ge", "Ge", "Ge", "Ge", "Ge", "Ge", "Ge", "Ge", "Ge", "Ge", "Ge", "Ge", "Ge", "Ge", "Ge", "Ge", "Ge", "Ge", "Ge", "Ge", "Ge", "Ge", "Ge", "Ge", "Ge", "Ge", "Ge", "Ge", "Ge"], "positions_A": [[-0.0, -0.001, 0.997], [0.0, 1.39, 2.965], [1.993, 2.818, 2.988], [1.998, 4.238, 0.997], [0.0, -0.001, 4.986], [-0.0, 1.39, 7.008], [1.993, 2.818, 6.985], [1.993, 4.231, 4.986], [0.0, 5.649, 0.997], [0.0, 7.063, 2.992], [1.993, 8.481, 2.988], [1.971, 9.91, 0.997], [0.0, 5.649, 4.986], [0.0, 7.063, 6.981], [1.993, 8.481, 6.985], [1.997, 9.888, 4.986], [3.995, -0.0, 0.997], [3.995, 1.414, 2.991], [5.997, 2.818, 2.988], [5.993, 4.238, 0.997], [3.995, -0.0, 4.986], [3.995, 1.414, 6.981], [5.997, 2.818, 6.985], [5.998, 4.231, 4.986], [3.995, 5.65, 0.997], [3.995, 7.07, 2.987], [5.997, 8.481, 2.988], [6.02, 9.91, 0.997], [3.995, 5.649, 4.986], [3.995, 7.07, 6.985], [5.997, 8.481, 6.985], [5.993, 9.888, 4.986]]}}, "second_layer": {"material": "ZnSe0.8125Te0.1875", "cell": "one special quasirandom structure of 32 atoms", "unstrained_a_by_Vegards_law_A": 5.73, "mean_strain_in_plane_percent": -1.4, "strain_along_growth_axis_percent": 1.11, "mean_tensile_stress_in_plane_GPa": -1.7, "mean_bond_lengths_A": {"Zn–Se": 2.443, "Zn–Te": 2.58}, "band_gap_eV": {"HSE06": 2.167, "HSE06 with spin–orbit coupling": 2.02}, "HSE06_valleys_above_conduction_edge_eV": {"Γ": [0.0], "L": [1.19, 1.19, 0.96, 0.96], "X": [1.27, 1.27, 1.1], "Δ": [1.38, 1.38, 1.21]}, "splitting_of_top_two_valence_bands_from_its_parents_under_this_strain_eV": 0.094, "small_cells_own_highest_level_above_the_valence_edge_eV": 0.115, "structure_before_relaxing": {"cell_A": [[7.99, 0.0, 0.0], [0.0, 11.3, 0.0], [0.0, 0.0, 8.172]], "symbols": ["Zn", "Se", "Zn", "Se", "Zn", "Se", "Zn", "Se", "Zn", "Se", "Zn", "Se", "Zn", "Se", "Zn", "Te", "Zn", "Se", "Zn", "Se", "Zn", "Se", "Zn", "Te", "Zn", "Se", "Zn", "Se", "Zn", "Se", "Zn", "Te"], "positions_A": [[0.0, 0.0, 1.022], [0.0, 1.412, 3.065], [1.998, 2.825, 3.065], [1.998, 4.238, 1.022], [0.0, 0.0, 5.108], [0.0, 1.412, 7.151], [1.998, 2.825, 7.151], [1.998, 4.238, 5.108], [0.0, 5.65, 1.022], [0.0, 7.062, 3.065], [1.998, 8.475, 3.065], [1.998, 9.888, 1.022], [0.0, 5.65, 5.108], [0.0, 7.062, 7.151], [1.998, 8.475, 7.151], [1.998, 9.888, 5.108], [3.995, 0.0, 1.022], [3.995, 1.412, 3.065], [5.993, 2.825, 3.065], [5.993, 4.238, 1.022], [3.995, 0.0, 5.108], [3.995, 1.412, 7.151], [5.993, 2.825, 7.151], [5.993, 4.238, 5.108], [3.995, 5.65, 1.022], [3.995, 7.062, 3.065], [5.993, 8.475, 3.065], [5.993, 9.888, 1.022], [3.995, 5.65, 5.108], [3.995, 7.062, 7.151], [5.993, 8.475, 7.151], [5.993, 9.888, 5.108]]}, "structure_after_relaxing": {"cell_A": [[7.99, 0.0, 0.0], [0.0, 11.3, 0.0], [0.0, 0.0, 8.193]], "symbols": ["Zn", "Se", "Zn", "Se", "Zn", "Se", "Zn", "Se", "Zn", "Se", "Zn", "Se", "Zn", "Se", "Zn", "Te", "Zn", "Se", "Zn", "Se", "Zn", "Se", "Zn", "Te", "Zn", "Se", "Zn", "Se", "Zn", "Se", "Zn", "Te"], "positions_A": [[0.012, -0.017, 1.024], [0.021, 1.428, 3.017], [1.998, 2.868, 3.055], [1.998, 4.225, 1.024], [0.001, 0.185, 5.121], [0.021, 1.428, 7.225], [1.998, 2.868, 7.187], [1.998, 4.223, 5.121], [0.006, 5.614, 1.024], [0.013, 7.02, 3.026], [1.998, 8.428, 2.97], [1.998, 9.876, 1.024], [0.087, 5.733, 5.121], [0.013, 7.02, 7.215], [1.998, 8.428, 7.272], [1.998, 9.873, 5.121], [3.983, -0.017, 1.024], [3.974, 1.428, 3.017], [5.993, 2.781, 2.969], [5.993, 4.23, 1.024], [3.994, 0.185, 5.121], [3.974, 1.428, 7.225], [5.993, 2.781, 7.273], [5.993, 4.218, 5.121], [3.989, 5.614, 1.024], [3.982, 7.02, 3.026], [5.993, 8.412, 2.981], [5.993, 9.877, 1.024], [3.909, 5.733, 5.121], [3.982, 7.02, 7.215], [5.993, 8.412, 7.26], [5.993, 9.875, 5.121]]}}, "superlattice_before_relaxing": {"cell_A": [[7.99, 0.0, 0.0], [0.0, 11.3, 0.0], [0.0, 0.0, 32.342]], "symbols": ["Si", "Ge", "Ge", "Ge", "Ge", "Ge", "Ge", "Ge", "Ge", "Ge", "Ge", "Ge", "Ge", "Ge", "Ge", "Ge", "Ge", "Ge", "Ge", "Ge", "Ge", "Ge", "Ge", "Ge", "Ge", "Ge", "Ge", "Ge", "Ge", "Ge", "Ge", "Ge", "Si", "Ge", "Ge", "Ge", "Ge", "Ge", "Ge", "Ge", "Ge", "Ge", "Ge", "Ge", "Ge", "Ge", "Ge", "Ge", "Ge", "Ge", "Ge", "Ge", "Ge", "Ge", "Ge", "Ge", "Ge", "Ge", "Ge", "Ge", "Ge", "Ge", "Ge", "Ge", "Zn", "Se", "Zn", "Se", "Zn", "Se", "Zn", "Se", "Zn", "Se", "Zn", "Se", "Zn", "Se", "Zn", "Te", "Zn", "Se", "Zn", "Se", "Zn", "Se", "Zn", "Te", "Zn", "Se", "Zn", "Se", "Zn", "Se", "Zn", "Te", "Zn", "Se", "Zn", "Se", "Zn", "Se", "Zn", "Se", "Zn", "Se", "Zn", "Se", "Zn", "Se", "Zn", "Te", "Zn", "Se", "Zn", "Se", "Zn", "Se", "Zn", "Te", "Zn", "Se", "Zn", "Se", "Zn", "Se", "Zn", "Te"], "positions_A": [[7.99, 11.299, 0.997], [0.0, 1.39, 2.965], [1.993, 2.818, 2.988], [1.998, 4.238, 0.997], [0.0, 11.299, 4.986], [0.0, 1.39, 7.008], [1.993, 2.818, 6.985], [1.993, 4.231, 4.986], [0.0, 5.649, 0.997], [0.0, 7.063, 2.992], [1.993, 8.481, 2.988], [1.971, 9.91, 0.997], [0.0, 5.649, 4.986], [0.0, 7.063, 6.981], [1.993, 8.481, 6.985], [1.997, 9.888, 4.986], [3.995, 11.3, 0.997], [3.995, 1.414, 2.991], [5.997, 2.818, 2.988], [5.993, 4.238, 0.997], [3.995, 11.3, 4.986], [3.995, 1.414, 6.981], [5.997, 2.818, 6.985], [5.998, 4.231, 4.986], [3.995, 5.65, 0.997], [3.995, 7.07, 2.987], [5.997, 8.481, 2.988], [6.02, 9.91, 0.997], [3.995, 5.649, 4.986], [3.995, 7.07, 6.985], [5.997, 8.481, 6.985], [5.993, 9.888, 4.986], [7.99, 11.299, 8.975], [0.0, 1.39, 10.943], [1.993, 2.818, 10.966], [1.998, 4.238, 8.975], [0.0, 11.299, 12.964], [0.0, 1.39, 14.986], [1.993, 2.818, 14.963], [1.993, 4.231, 12.964], [0.0, 5.649, 8.975], [0.0, 7.063, 10.97], [1.993, 8.481, 10.966], [1.971, 9.91, 8.975], [0.0, 5.649, 12.964], [0.0, 7.063, 14.959], [1.993, 8.481, 14.963], [1.997, 9.888, 12.964], [3.995, 11.3, 8.975], [3.995, 1.414, 10.969], [5.997, 2.818, 10.966], [5.993, 4.238, 8.975], [3.995, 11.3, 12.964], [3.995, 1.414, 14.959], [5.997, 2.818, 14.963], [5.998, 4.231, 12.964], [3.995, 5.65, 8.975], [3.995, 7.07, 10.965], [5.997, 8.481, 10.966], [6.02, 9.91, 8.975], [3.995, 5.649, 12.964], [3.995, 7.07, 14.963], [5.997, 8.481, 14.963], [5.993, 9.888, 12.964], [0.012, 11.283, 16.98], [0.021, 1.428, 18.973], [1.998, 2.868, 19.011], [1.998, 4.225, 16.98], [0.001, 0.185, 21.077], [0.021, 1.428, 23.181], [1.998, 2.868, 23.143], [1.998, 4.223, 21.077], [0.006, 5.614, 16.98], [0.013, 7.02, 18.982], [1.998, 8.428, 18.926], [1.998, 9.876, 16.98], [0.087, 5.733, 21.077], [0.013, 7.02, 23.171], [1.998, 8.428, 23.228], [1.998, 9.873, 21.077], [3.983, 11.283, 16.98], [3.974, 1.428, 18.973], [5.993, 2.781, 18.925], [5.993, 4.23, 16.98], [3.994, 0.185, 21.077], [3.974, 1.428, 23.181], [5.993, 2.781, 23.229], [5.993, 4.218, 21.077], [3.989, 5.614, 16.98], [3.982, 7.02, 18.982], [5.993, 8.412, 18.937], [5.993, 9.877, 16.98], [3.909, 5.733, 21.077], [3.982, 7.02, 23.171], [5.993, 8.412, 23.216], [5.993, 9.875, 21.077], [0.012, 11.283, 25.173], [0.021, 1.428, 27.166], [1.998, 2.868, 27.204], [1.998, 4.225, 25.173], [0.001, 0.185, 29.27], [0.021, 1.428, 31.374], [1.998, 2.868, 31.336], [1.998, 4.223, 29.27], [0.006, 5.614, 25.173], [0.013, 7.02, 27.175], [1.998, 8.428, 27.119], [1.998, 9.876, 25.173], [0.087, 5.733, 29.27], [0.013, 7.02, 31.364], [1.998, 8.428, 31.421], [1.998, 9.873, 29.27], [3.983, 11.283, 25.173], [3.974, 1.428, 27.166], [5.993, 2.781, 27.118], [5.993, 4.23, 25.173], [3.994, 0.185, 29.27], [3.974, 1.428, 31.374], [5.993, 2.781, 31.422], [5.993, 4.218, 29.27], [3.989, 5.614, 25.173], [3.982, 7.02, 27.175], [5.993, 8.412, 27.13], [5.993, 9.877, 25.173], [3.909, 5.733, 29.27], [3.982, 7.02, 31.364], [5.993, 8.412, 31.41], [5.993, 9.875, 29.27]]}, "superlattice_after_relaxing": {"cell_A": [[7.99, 0.0, 0.0], [0.0, 11.3, 0.0], [0.0, 0.0, 32.342]], "symbols": ["Si", "Ge", "Ge", "Ge", "Ge", "Ge", "Ge", "Ge", "Ge", "Ge", "Ge", "Ge", "Ge", "Ge", "Ge", "Ge", "Ge", "Ge", "Ge", "Ge", "Ge", "Ge", "Ge", "Ge", "Ge", "Ge", "Ge", "Ge", "Ge", "Ge", "Ge", "Ge", "Si", "Ge", "Ge", "Ge", "Ge", "Ge", "Ge", "Ge", "Ge", "Ge", "Ge", "Ge", "Ge", "Ge", "Ge", "Ge", "Ge", "Ge", "Ge", "Ge", "Ge", "Ge", "Ge", "Ge", "Ge", "Ge", "Ge", "Ge", "Ge", "Ge", "Ge", "Ge", "Zn", "Se", "Zn", "Se", "Zn", "Se", "Zn", "Se", "Zn", "Se", "Zn", "Se", "Zn", "Se", "Zn", "Te", "Zn", "Se", "Zn", "Se", "Zn", "Se", "Zn", "Te", "Zn", "Se", "Zn", "Se", "Zn", "Se", "Zn", "Te", "Zn", "Se", "Zn", "Se", "Zn", "Se", "Zn", "Se", "Zn", "Se", "Zn", "Se", "Zn", "Se", "Zn", "Te", "Zn", "Se", "Zn", "Se", "Zn", "Se", "Zn", "Te", "Zn", "Se", "Zn", "Se", "Zn", "Se", "Zn", "Te"], "positions_A": [[7.993, 11.351, 1.063], [-0.003, 1.545, 2.956], [1.991, 2.969, 3.001], [1.997, 4.29, 0.951], [0.001, 11.445, 4.981], [0.001, 1.539, 7.001], [1.993, 2.967, 7.003], [1.994, 4.375, 5.001], [-0.001, 5.669, 1.114], [-0.004, 7.239, 2.996], [1.991, 8.652, 3.027], [1.952, 9.965, 0.976], [-0.001, 5.793, 4.98], [0.001, 7.207, 6.979], [1.993, 8.625, 7.014], [1.996, 10.035, 5.026], [3.99, 11.315, 1.092], [3.998, 1.574, 2.988], [6.0, 2.976, 3.032], [5.99, 4.284, 0.984], [3.994, 11.444, 4.984], [3.995, 1.563, 6.98], [5.998, 2.965, 7.014], [5.996, 4.377, 5.024], [3.993, 5.674, 1.115], [3.997, 7.25, 2.991], [5.998, 8.661, 3.015], [6.035, 9.963, 0.95], [3.995, 5.796, 4.978], [3.994, 7.214, 6.982], [5.997, 8.624, 7.011], [5.994, 10.036, 5.022], [7.991, 11.445, 8.964], [0.001, 1.529, 10.928], [1.992, 2.957, 10.985], [1.998, 4.383, 8.996], [0.002, 11.456, 12.953], [-0.004, 1.44, 15.03], [1.999, 2.829, 14.875], [1.996, 4.391, 12.98], [0.0, 5.793, 8.973], [0.001, 7.203, 10.967], [1.993, 8.621, 10.98], [1.969, 10.057, 8.996], [-0.0, 5.805, 12.968], [-0.002, 7.097, 15.038], [1.998, 8.484, 14.851], [1.998, 10.046, 12.97], [3.995, 11.444, 8.971], [3.995, 1.554, 10.966], [5.999, 2.955, 10.98], [5.993, 4.383, 8.998], [3.994, 11.457, 12.968], [3.999, 1.438, 15.045], [5.991, 2.835, 14.851], [5.995, 4.392, 12.964], [3.996, 5.794, 8.97], [3.995, 7.213, 10.956], [5.999, 8.622, 10.984], [6.022, 10.057, 8.995], [3.996, 5.806, 12.954], [3.997, 7.093, 15.03], [5.992, 8.494, 14.864], [5.993, 10.049, 12.975], [0.005, 11.264, 16.922], [0.021, 1.287, 19.008], [1.996, 2.717, 19.024], [1.997, 4.132, 16.997], [-0.002, 0.042, 21.099], [0.019, 1.288, 23.19], [1.997, 2.723, 23.127], [1.997, 4.086, 21.077], [0.007, 5.604, 16.907], [0.019, 6.862, 19.016], [1.997, 8.268, 18.898], [1.997, 9.779, 16.968], [0.086, 5.593, 21.104], [0.013, 6.888, 23.178], [1.998, 8.296, 23.193], [1.997, 9.736, 21.041], [3.988, 11.262, 16.933], [3.972, 1.29, 19.013], [5.993, 2.63, 18.898], [5.993, 4.134, 16.958], [3.997, 0.042, 21.099], [3.976, 1.29, 23.187], [5.993, 2.646, 23.2], [5.993, 4.081, 21.049], [3.988, 5.604, 16.903], [3.976, 6.861, 19.014], [5.992, 8.232, 18.919], [5.992, 9.774, 16.997], [3.909, 5.592, 21.104], [3.983, 6.888, 23.179], [5.993, 8.279, 23.187], [5.992, 9.731, 21.044], [0.013, 11.143, 25.175], [0.021, 1.286, 27.171], [2.0, 2.723, 27.173], [1.998, 4.083, 25.151], [0.001, 0.011, 29.259], [0.015, 1.331, 31.378], [2.004, 2.869, 31.382], [1.997, 4.079, 29.221], [0.009, 5.475, 25.167], [0.014, 6.881, 27.166], [2.0, 8.288, 27.086], [1.997, 9.735, 25.145], [0.086, 5.579, 29.252], [0.013, 6.948, 31.325], [1.987, 8.427, 31.505], [2.002, 9.719, 29.24], [3.982, 11.142, 25.166], [3.978, 1.287, 27.155], [5.995, 2.645, 27.089], [5.995, 4.092, 25.147], [3.995, 0.026, 29.247], [3.975, 1.355, 31.325], [5.984, 2.769, 31.5], [5.995, 4.067, 29.246], [3.988, 5.474, 25.169], [3.984, 6.878, 27.17], [5.993, 8.271, 27.092], [5.993, 9.738, 25.145], [3.911, 5.581, 29.26], [3.979, 6.964, 31.333], [6.0, 8.407, 31.481], [5.989, 9.721, 29.231]]}, "run_times": ["r²SCAN+rVV10 relaxation of a strained layer in VASP, 2 runs (32 atoms): 1,204 to 2,300 s each on 16 vCPUs (AMD EPYC).", "r²SCAN and HSE06 levels of a strained layer in VASP, 2 runs (32 atoms): 1,413 to 3,986 s each on 16 vCPUs (AMD EPYC).", "r²SCAN levels of a strained layer, without and with spin–orbit coupling, in VASP, 2 runs (32 atoms): 681 to 894 s each on 16 vCPUs (Intel Xeon).", "r²SCAN relaxation of the superlattice in VASP (128 atoms): 3,451 s on 60 vCPUs (AMD EPYC)."]}